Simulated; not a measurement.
{"molecule": "WOCl4(SMe2)", "what": "How tetrachloro(dimethyl sulfide)oxotungsten ionises, takes up an electron and breaks into ions, in the gas", "formula": "C2H6Cl4OSW", "ligands": {"SMe2": "dimethyl sulfide"}, "about": "Each species is calculated as one molecule in vacuum, in its lowest form found. Molecules are chosen to fill series, and some have never been made.", "series": ["The ions of WOCl4L (L neutral), in the gas", "Ions by the loss of O from WOCl4L (L neutral), in the gas", "Ions by the loss of Cl from WOCl4L (L neutral), in the gas", "Ions by the loss of L from WOCl4L (L neutral), in the gas"], "method": {"program": "PySCF 2.15.1, with density fitting. Our own code converges most of its orbitals, by direct minimisation, moves the atoms, and does some of its sums in a faster order.", "structures": "Relaxed in ωB97X-D3(BJ) and def2-TZVP (def2-SVP on C and H past 12 atoms), with core potentials beyond Kr, and with diffuse s and p functions for an anion. Differences of its forces gave the harmonic vibrations. Hirshfeld's charges and spins rest on spherical, spin-restricted Hartree–Fock atoms in their ground configurations, with fractional fillings.", "search": "A neutral's shapes, conformers and spins were searched with the learned potential OrbMol-v2, and then with DFT. Each ion was relaxed in its likely spins, first in def2-SVP, from the neutral's structure, from forms that the potential proposed and, with up to 8 atoms, from stretched and bent ones. It's the lowest form that any start reached, even if its bonds changed. Other isomers weren't searched for, and may lie lower. DFT then also relaxed WCl4(SMe2)⁻ and WOCl3(SMe2)⁻ from the potential's forms with an S–C bond of the dimethyl sulfide broken. No neutral had such a start, so an affinity to one of those forms includes the energy of its change of bonds. Whatever its spin, such a further form is given only if, with the shared terms, it's over 0.05 eV below the first in ωB97M-V, and below it in another functional too.", "energies": "Differences of single points on those structures, with all electrons and scalar relativity (X2C), in x2c-TZVPPall with diffuse s, p and d functions (on H, x2c-TZVPall with a diffuse s). Each electronic state is the lowest found in ωB97X-D3(BJ), and the other methods start from it. Open shells are unrestricted, and so is a singlet where that was found to lower it. The main method is ωB97M-V, whose VV10 term is added after convergence, and B2GP-PLYP is a double hybrid. Each species has the spin that is lowest in ωB97M-V, unless all three other functionals put another lower. PBE0, and r²SCAN more so, tend to spread a hole or an extra electron too widely, which makes such ions too stable. An anion counts only if it holds its electron, in ωB97M-V and at its own structure, since the energy of one that doesn't depends on the basis.", "shared_terms": "Every method's value includes the same spin–orbit shift, from two-component X2C with Boettger's screening, in a split-valence basis, with 30% exact and 70% non-collinear Slater exchange, whose spin part is scaled where a transition metal's spin would otherwise change. In tests that scaling itself lowered a state by up to 0.14 eV (2% of an ionisation energy), and which states had it isn't recorded. The shift can also miss much of a degenerate level's lowering, which matters most in small radicals of heavy metals. Adiabatic values and thresholds are for 0 K, with the same unscaled zero-point energies. Vertical ones have none. An affinity is positive where the anion lies below the neutral.", "neutrals_whose_search_was_refined_in_PBE0-D3(BJ)_in_dft": ["WOCl4(SMe2)", "WOCl4", "Me2S"]}, "checks_against_measurements": ["On 24 measured vertical ionisation energies of transition metals' compounds (d⁰ and d¹⁰ halides and oxides, metallocenes and two carbonyls), ωB97M-V is off by a mean of 0.22 eV (2.3%), which passes the limit of 5% that was set beforehand, as do its trends. It had no case like this one, so this counts as unchecked.", "On 23 measured adiabatic ionisation energies of transition metals' compounds (small oxides, carbonyls, Cp compounds and three monofluorides), ωB97M-V is off by a mean of 0.22 eV (2.9%), which passes the limit of 5% that was set beforehand, as do its trends. It had no case like this one, so this counts as unchecked.", "On 36 measured adiabatic electron affinities of transition metals' compounds (mostly oxides and carbonyls, with only two halides), ωB97M-V is off by a mean of 0.20 eV (9.8%), which passes the limit of 12% that was set beforehand, as do its trends. It had no case like this one, so this counts as unchecked.", "On 14 measured vertical detachment energies (two thirds of them of metal halides' closed-shell anions), ωB97M-V is off by a mean of 0.13 eV (2.7%), but that is too few to judge. It gave no value for 1 more. Its mean signed error is -2.0%, and its largest is 0.22 eV. Its differences between related molecules are 17% off, and 5 of the 5 that are clearly not zero have the right sign. The other methods' mean errors are PBE0-D3(BJ) 11.1% on 14, r²SCAN-D4 15.0% on 14, B2GP-PLYP-D3(BJ) 5.4% on 14, CCSD(T) 1.2% on 14.", "On 16 measured thresholds of dissociative ionisation (of halomethanes, three hydrides and three carbonyls), ωB97M-V is off by a mean of 0.25 eV (2.1%), which passes the limit of 3% that was set beforehand, as do its trends. It had no case like this one, so this counts as unchecked.", "Vertical affinities and the other thresholds have no check of their own."], "check_of_the_search": "120 of these molecules, of up to 25 atoms, were drawn at random and calculated again from other starts, with twice the search. Of 63 main-group ones, 59 kept their ionisation energies and adiabatic affinity within 0.05 eV (about 0.5% of an ionisation energy), and in 1 a value changed by over 0.2 eV or only one search found the ion. Of 57 with a transition metal, 54 kept their ionisation energies and adiabatic affinity within 0.05 eV (about 0.5% of an ionisation energy), and in none a value changed by over 0.2 eV or only one search found the ion.", "check_in_a_second_code": "Psi4 1.11 repeated ωB97M-V's single points for 56 small molecules drawn at random, from its own first guess and with no search for the electronic state. Of 99 adiabatic ionisation energies and affinities, 88 agree within 0.02 eV (about 0.2% of an ionisation energy, or 1% of an affinity), and 9 differ by over 0.1 eV. In 8 of those Psi4's total energies are the higher, as they would be if it stopped in a higher state. The median difference is 0.3 meV. ", "doubts": ["Some of these results are doubtful; see the notes after them."], "ionisation": {"vertical_ionisation_energy": {"eV": {"ωB97M-V": 9.73, "PBE0-D3(BJ)": 9.51, "r²SCAN-D4": 9.34, "B2GP-PLYP-D3(BJ)": 9.61}, "agreement": "They agree on its sign, and span 0.39 eV (4% of ωB97M-V's).", "of_which_eV": {"spin–orbit": -0.01}}, "adiabatic_ionisation_energy": {"the_ion_is": "rearranged", "eV": {"ωB97M-V": 8.82, "PBE0-D3(BJ)": 8.62, "r²SCAN-D4": 8.48, "B2GP-PLYP-D3(BJ)": 8.86}, "agreement": "They agree on its sign, and span 0.38 eV (4% of ωB97M-V's).", "of_which_eV": {"zero-point": -0.04, "spin–orbit": 0.0}}, "the_ion's_relaxation_from_the_neutral's_structure_in_ωB97M-V_eV": -0.88, "the_orbital_that_is_emptied_in_ωB97M-V": {"percent_on": {"S 3p": 73, "Cl 3p": 10, "H 1s": 9}, "rms_radius_Å": 1.9, "without_that_electron_it_is_a": "doublet"}, "notes": ["WOCl4(SMe2)⁺ has 1 stretched or broken W–S bond (4.20 Å). Without the long bond, its pieces are WOCl4 (Hirshfeld charge +0.27) and C2H6S (Hirshfeld charge +0.73). They share the spin, and are closest at Cl and S (2.77 Å). DFT tends to favour such a sharing of the charge falsely.", "A spectrum is unlikely to show the adiabatic value, since that form is so unlike the neutral, and a barrier may lie between them.", "In the search's def2-SVP, the lowest form with the neutral's bonds is a doublet 0.1 eV higher, which may not be a minimum."]}, "attachment": {"vertical_electron_affinity": {"eV": {"ωB97M-V": 3.28, "PBE0-D3(BJ)": 3.01, "r²SCAN-D4": 2.8, "B2GP-PLYP-D3(BJ)": 2.91}, "agreement": "They agree on its sign, and span 0.48 eV (15% of ωB97M-V's).", "of_which_eV": {"spin–orbit": 0.02}}, "adiabatic_electron_affinity": {"eV": {"ωB97M-V": 3.57, "PBE0-D3(BJ)": 3.25, "r²SCAN-D4": 3.07, "B2GP-PLYP-D3(BJ)": 3.19}, "agreement": "They agree on its sign, and span 0.50 eV (14% of ωB97M-V's).", "of_which_eV": {"zero-point": 0.03, "spin–orbit": 0.01}}, "anion's_vertical_detachment_energy": {"eV": {"ωB97M-V": 3.76, "PBE0-D3(BJ)": 3.46, "r²SCAN-D4": 3.22, "B2GP-PLYP-D3(BJ)": 3.34}, "agreement": "They agree on its sign, and span 0.54 eV (14% of ωB97M-V's).", "of_which_eV": {"spin–orbit": 0.02}}, "the_ion's_relaxation_from_the_neutral's_structure_in_ωB97M-V_eV": -0.27, "the_extra_electron's_orbital_in_the_relaxed_anion_in_ωB97M-V": {"percent_on": {"W 5d": 68, "Cl 3p": 28}, "rms_radius_Å": 1.7, "without_that_electron_it_is_a": "singlet"}}, "breaking": {"a_threshold_is": "The least energy that an electron has to bring, for two parts at rest in their lowest forms. An ion can appear later than that, since no barrier or rate of breaking is calculated, and attachment happens only at the molecule's resonances, which aren't calculated either. A negative threshold means that the step gives out energy. To break a bond into neutrals or an ion pair, an electron usually has to excite the molecule first, which can take several eV more than the energy given. Only the breaks that are listed were calculated, and another, such as one within a ligand or the loss of H2 or HX, may need less.", "breaks": [{"parts": [{"species": "WCl4(SMe2)", "name": "tetrachloro(dimethyl sulfide)tungsten", "spins": {"WCl4(SMe2)": "triplet", "WCl4(SMe2)⁺": "doublet", "WCl4(SMe2)⁻": "doublet"}, "in_ωB97M-V_eV": {"adiabatic ionisation energy": 7.66, "adiabatic electron affinity, to WCl4(SMe2)⁻ (rearranged)": 2.33}, "notes": ["WCl4(SMe2)⁻ has 1 stretched or broken C–S bond (3.41 Å) and 1 new W–C contact at a bonding distance (2.16 Å).", "In ωB97M-V a quartet form of WCl4(SMe2)⁻ with its dimethyl sulfide whole lies 0.17 eV higher at 0 K, and gives an affinity of 2.16 eV."]}, {"species": "O", "name": "oxygen atom", "spins": {"O": "triplet", "O⁺": "quartet", "O⁻": "doublet"}, "in_ωB97M-V_eV": {"adiabatic ionisation energy": 13.79, "adiabatic electron affinity": 1.47}}], "thresholds": [{"bond dissociation energy at 0 K": "WOCl4(SMe2) → WCl4(SMe2) + O", "eV": {"ωB97M-V": 5.43, "PBE0-D3(BJ)": 5.52, "r²SCAN-D4": 5.99, "B2GP-PLYP-D3(BJ)": 6.02}, "agreement": "They agree on its sign, and span 0.59 eV (11% of ωB97M-V's).", "of_which_eV": {"zero-point": -0.1, "spin–orbit": -0.01}}, {"dissociative ionisation": "e⁻ + WOCl4(SMe2) → WCl4(SMe2)⁺ + O + 2 e⁻", "eV": {"ωB97M-V": 13.09, "PBE0-D3(BJ)": 12.95, "r²SCAN-D4": 13.26, "B2GP-PLYP-D3(BJ)": 13.38}, "agreement": "They agree on its sign, and span 0.43 eV (3% of ωB97M-V's).", "of_which_eV": {"zero-point": -0.09, "spin–orbit": -0.04}, "dissociation_energy_of_WOCl4(SMe2)⁺_into_these_in_ωB97M-V_eV": 4.27}, {"dissociative ionisation": "e⁻ + WOCl4(SMe2) → WCl4(SMe2) + O⁺ + 2 e⁻", "eV": {"ωB97M-V": 19.22, "PBE0-D3(BJ)": 19.35, "r²SCAN-D4": 19.68, "B2GP-PLYP-D3(BJ)": 19.67}, "agreement": "They agree on its sign, and span 0.46 eV (2% of ωB97M-V's).", "of_which_eV": {"zero-point": -0.1, "spin–orbit": -0.01}, "dissociation_energy_of_WOCl4(SMe2)⁺_into_these_in_ωB97M-V_eV": 10.4}, {"dissociative attachment": "e⁻ + WOCl4(SMe2) → WCl4(SMe2)⁻ (rearranged) + O", "eV": {"ωB97M-V": 3.1, "PBE0-D3(BJ)": 3.17, "r²SCAN-D4": 3.43, "B2GP-PLYP-D3(BJ)": 3.46}, "agreement": "They agree on its sign, and span 0.36 eV (12% of ωB97M-V's).", "of_which_eV": {"zero-point": -0.18, "spin–orbit": -0.01}, "dissociation_energy_of_WOCl4(SMe2)⁻_into_these_in_ωB97M-V_eV": 6.67}, {"dissociative attachment": "e⁻ + WOCl4(SMe2) → WCl4(SMe2) + O⁻", "eV": {"ωB97M-V": 3.96, "PBE0-D3(BJ)": 4.15, "r²SCAN-D4": 4.5, "B2GP-PLYP-D3(BJ)": 4.65}, "agreement": "They agree on its sign, and span 0.69 eV (17% of ωB97M-V's).", "of_which_eV": {"zero-point": -0.1, "spin–orbit": -0.01}, "dissociation_energy_of_WOCl4(SMe2)⁻_into_these_in_ωB97M-V_eV": 7.53}, {"ion pair": "e⁻ + WOCl4(SMe2) → WCl4(SMe2)⁺ + O⁻ + e⁻", "eV": {"ωB97M-V": 11.62, "PBE0-D3(BJ)": 11.58, "r²SCAN-D4": 11.77, "B2GP-PLYP-D3(BJ)": 12.01}, "agreement": "They agree on its sign, and span 0.43 eV (4% of ωB97M-V's).", "of_which_eV": {"zero-point": -0.09, "spin–orbit": -0.04}}]}, {"parts": [{"species": "WOCl3(SMe2)", "name": "trichloro(dimethyl sulfide)oxotungsten", "spins": {"WOCl3(SMe2)": "doublet", "WOCl3(SMe2)⁺": "singlet", "WOCl3(SMe2)⁻": "singlet"}, "in_ωB97M-V_eV": {"adiabatic ionisation energy": 7.81, "adiabatic electron affinity": 1.97}}, {"species": "Cl", "name": "chlorine atom", "spins": {"Cl": "doublet", "Cl⁺": "triplet", "Cl⁻": "singlet"}, "in_ωB97M-V_eV": {"adiabatic ionisation energy": 12.99, "adiabatic electron affinity": 3.59}}], "thresholds": [{"bond dissociation energy at 0 K": "WOCl4(SMe2) → WOCl3(SMe2) + Cl", "eV": {"ωB97M-V": 2.24, "PBE0-D3(BJ)": 2.39, "r²SCAN-D4": 2.6, "B2GP-PLYP-D3(BJ)": 2.53}, "agreement": "They agree on its sign, and span 0.36 eV (16% of ωB97M-V's).", "of_which_eV": {"zero-point": -0.04, "spin–orbit": -0.06}}, {"dissociative ionisation": "e⁻ + WOCl4(SMe2) → WOCl3(SMe2)⁺ + Cl + 2 e⁻", "eV": {"ωB97M-V": 10.05, "PBE0-D3(BJ)": 9.96, "r²SCAN-D4": 9.99, "B2GP-PLYP-D3(BJ)": 9.99}, "agreement": "They agree on its sign, and span 0.09 eV (1% of ωB97M-V's).", "of_which_eV": {"zero-point": -0.02, "spin–orbit": -0.05}, "dissociation_energy_of_WOCl4(SMe2)⁺_into_these_in_ωB97M-V_eV": 1.23}, {"dissociative ionisation": "e⁻ + WOCl4(SMe2) → WOCl3(SMe2) + Cl⁺ + 2 e⁻", "eV": {"ωB97M-V": 15.23, "PBE0-D3(BJ)": 15.36, "r²SCAN-D4": 15.63, "B2GP-PLYP-D3(BJ)": 15.41}, "agreement": "They agree on its sign, and span 0.40 eV (3% of ωB97M-V's).", "of_which_eV": {"zero-point": -0.04, "spin–orbit": -0.03}, "dissociation_energy_of_WOCl4(SMe2)⁺_into_these_in_ωB97M-V_eV": 6.41}, {"dissociative attachment": "e⁻ + WOCl4(SMe2) → WOCl3(SMe2)⁻ + Cl", "eV": {"ωB97M-V": 0.27, "PBE0-D3(BJ)": 0.6, "r²SCAN-D4": 0.9, "B2GP-PLYP-D3(BJ)": 0.72}, "agreement": "They agree on its sign, and span 0.63 eV (233% of ωB97M-V's).", "of_which_eV": {"zero-point": -0.07, "spin–orbit": -0.1}, "dissociation_energy_of_WOCl4(SMe2)⁻_into_these_in_ωB97M-V_eV": 3.84}, {"dissociative attachment": "e⁻ + WOCl4(SMe2) → WOCl3(SMe2) + Cl⁻", "eV": {"ωB97M-V": -1.35, "PBE0-D3(BJ)": -1.13, "r²SCAN-D4": -0.97, "B2GP-PLYP-D3(BJ)": -0.98}, "agreement": "They agree on its sign, and span 0.38 eV (28% of ωB97M-V's).", "of_which_eV": {"zero-point": -0.04, "spin–orbit": -0.02}, "dissociation_energy_of_WOCl4(SMe2)⁻_into_these_in_ωB97M-V_eV": 2.22}, {"ion pair": "e⁻ + WOCl4(SMe2) → WOCl3(SMe2)⁺ + Cl⁻ + e⁻", "eV": {"ωB97M-V": 6.46, "PBE0-D3(BJ)": 6.44, "r²SCAN-D4": 6.42, "B2GP-PLYP-D3(BJ)": 6.48}, "agreement": "They agree on its sign, and span 0.06 eV (1% of ωB97M-V's).", "of_which_eV": {"zero-point": -0.02, "spin–orbit": -0.01}}]}, {"parts": [{"species": "WOCl4", "name": "tetrachlorooxotungsten", "spins": {"WOCl4": "singlet", "WOCl4⁺": "doublet", "WOCl4⁻": "doublet"}, "in_ωB97M-V_eV": {"adiabatic ionisation energy": 10.39, "adiabatic electron affinity": 3.85}}, {"species": "Me2S", "name": "dimethyl sulfide", "spins": {"Me2S": "singlet", "Me2S⁺": "doublet"}, "in_ωB97M-V_eV": {"adiabatic ionisation energy": 8.57}, "notes": ["No form of Me2S⁻ was found that holds its electron and lies less than 1 eV above Me2S, in ωB97X-D3(BJ) and without zero-point energy."]}], "thresholds": [{"bond dissociation energy at 0 K": "WOCl4(SMe2) → WOCl4 + Me2S", "eV": {"ωB97M-V": 0.74, "PBE0-D3(BJ)": 0.75, "r²SCAN-D4": 0.68, "B2GP-PLYP-D3(BJ)": 0.88}, "agreement": "They agree on its sign, and span 0.20 eV (27% of ωB97M-V's).", "of_which_eV": {"zero-point": -0.06, "spin–orbit": -0.01}}, {"dissociative ionisation": "e⁻ + WOCl4(SMe2) → WOCl4⁺ + Me2S + 2 e⁻", "eV": {"ωB97M-V": 11.12, "PBE0-D3(BJ)": 10.99, "r²SCAN-D4": 10.89, "B2GP-PLYP-D3(BJ)": 11.19}, "agreement": "They agree on its sign, and span 0.30 eV (3% of ωB97M-V's).", "of_which_eV": {"zero-point": -0.06, "spin–orbit": -0.02}, "dissociation_energy_of_WOCl4(SMe2)⁺_into_these_in_ωB97M-V_eV": 2.31}, {"dissociative ionisation": "e⁻ + WOCl4(SMe2) → WOCl4 + Me2S⁺ + 2 e⁻", "eV": {"ωB97M-V": 9.3, "PBE0-D3(BJ)": 9.19, "r²SCAN-D4": 9.06, "B2GP-PLYP-D3(BJ)": 9.4}, "agreement": "They agree on its sign, and span 0.34 eV (4% of ωB97M-V's).", "of_which_eV": {"zero-point": -0.1, "spin–orbit": -0.01}, "dissociation_energy_of_WOCl4(SMe2)⁺_into_these_in_ωB97M-V_eV": 0.48}, {"dissociative attachment": "e⁻ + WOCl4(SMe2) → WOCl4⁻ + Me2S", "eV": {"ωB97M-V": -3.11, "PBE0-D3(BJ)": -2.82, "r²SCAN-D4": -2.68, "B2GP-PLYP-D3(BJ)": -2.63}, "agreement": "They agree on its sign, and span 0.48 eV (15% of ωB97M-V's).", "of_which_eV": {"zero-point": -0.08, "spin–orbit": -0.02}, "dissociation_energy_of_WOCl4(SMe2)⁻_into_these_in_ωB97M-V_eV": 0.46}, {"ion pair": "e⁻ + WOCl4(SMe2) → WOCl4⁻ + Me2S⁺ + e⁻", "eV": {"ωB97M-V": 5.45, "PBE0-D3(BJ)": 5.62, "r²SCAN-D4": 5.7, "B2GP-PLYP-D3(BJ)": 5.89}, "agreement": "They agree on its sign, and span 0.44 eV (8% of ωB97M-V's).", "of_which_eV": {"zero-point": -0.12, "spin–orbit": -0.02}}]}], "notes": ["In ωB97M-V the lowest dissociative ionisation here is e⁻ + WOCl4(SMe2) → WOCl4 + Me2S⁺ + 2 e⁻, at 9.30 eV. It's the lowest in the other methods too.", "In ωB97M-V the lowest dissociative attachment here is e⁻ + WOCl4(SMe2) → WOCl4⁻ + Me2S, at -3.11 eV. It's the lowest in the other methods too."]}, "structures": [{"species": "WOCl4(SMe2)", "spin": "singlet", "in_ωB97X-D3(BJ)": {"parts": [{"part": "W", "count": 1, "Hirshfeld_charge_e": 0.6}, {"part": "O", "count": 1, "distances_Å": {"W–O": 1.669}, "Hirshfeld_charge_e": -0.23}, {"part": "Cl", "count": 1, "distances_Å": {"W–Cl": 2.292}, "Hirshfeld_charge_e": -0.14}, {"part": "Cl", "count": 3, "distances_Å": {"W–Cl": 2.311}, "Hirshfeld_charge_e": -0.14}, {"part": "SMe2", "count": 1, "distances_Å": {"W–S": 2.806}, "Hirshfeld_charge_e": 0.18}], "angles_degrees": {"Cl–W–Cl": [89, 162], "Cl–W–O": [98, 99, 100], "Cl–W–S": [81], "O–W–S": [179]}, "zero_point_energy_eV": 2.387, "atoms_Å": "W 0.000 0.000 0.000; O 1.601 0.463 -0.072; Cl 0.092 -1.450 1.772; Cl -0.785 1.269 -1.766; Cl 0.096 -1.814 -1.415; Cl -0.774 1.622 1.439; C -3.160 -1.326 -1.544; S -2.699 -0.764 0.096; C -3.685 0.732 0.180; H -2.820 -0.612 -2.306; H -4.252 -1.445 -1.583; H -2.682 -2.298 -1.710; H -3.563 1.156 1.184; H -4.739 0.471 0.020; H -3.347 1.460 -0.571"}}, {"species": "WOCl4(SMe2)⁺", "spin": "doublet", "⟨S²⟩_in_ωB97M-V": 0.75, "starts_relaxed": {"by the learned potential": 21, "by DFT": 3}, "in_ωB97X-D3(BJ)": {"parts": [{"part": "W", "count": 1, "Hirshfeld_charge_e": 0.7, "Hirshfeld_spin": 0.0}, {"part": "O", "count": 1, "distances_Å": {"W–O": 1.659}, "Hirshfeld_charge_e": -0.21, "Hirshfeld_spin": 0.0}, {"part": "Cl", "count": 1, "distances_Å": {"W–Cl": 2.228}, "Hirshfeld_charge_e": -0.01, "Hirshfeld_spin": 0.0}, {"part": "Cl", "count": 1, "distances_Å": {"W–Cl": 2.402}, "Hirshfeld_charge_e": -0.11, "Hirshfeld_spin": 0.16}, {"part": "Cl", "count": 1, "distances_Å": {"W–Cl": 2.275}, "Hirshfeld_charge_e": -0.08, "Hirshfeld_spin": 0.0}, {"part": "Cl", "count": 1, "distances_Å": {"W–Cl": 2.241}, "Hirshfeld_charge_e": -0.03, "Hirshfeld_spin": 0.03}, {"part": "SMe2", "count": 1, "distances_Å": {"W–S": 4.196}, "Hirshfeld_charge_e": 0.73, "Hirshfeld_spin": 0.81}], "angles_degrees": {"Cl–W–Cl": [83, 90, 92, 146, 158], "Cl–W–O": [98, 103, 106, 107], "Cl–W–S": [39, 55, 121, 144], "O–W–S": [82]}, "zero_point_energy_eV": 2.347, "atoms_Å": "W 0.000 0.000 0.000; O -0.095 0.119 -1.652; Cl 1.952 -1.022 0.332; Cl -2.111 1.010 0.542; Cl -1.101 -1.916 0.543; Cl 0.801 1.951 0.758; C -3.482 -0.662 -2.064; S -4.127 -0.637 -0.409; C -5.253 0.738 -0.462; H -3.056 0.319 -2.317; H -4.309 -0.905 -2.751; H -2.715 -1.445 -2.112; H -5.604 0.920 0.562; H -6.103 0.458 -1.104; H -4.748 1.626 -0.867"}}, {"species": "WOCl4(SMe2)⁻", "spin": "doublet", "⟨S²⟩_in_ωB97M-V": 0.76, "starts_relaxed": {"by the learned potential": 21, "by DFT": 3}, "in_ωB97X-D3(BJ)": {"parts": [{"part": "W", "count": 1, "Hirshfeld_charge_e": 0.44, "Hirshfeld_spin": 0.81}, {"part": "O", "count": 1, "distances_Å": {"W–O": 1.675}, "Hirshfeld_charge_e": -0.31, "Hirshfeld_spin": -0.04}, {"part": "Cl", "count": 2, "distances_Å": {"W–Cl": 2.377}, "Hirshfeld_charge_e": -0.28, "Hirshfeld_spin": 0.05}, {"part": "Cl", "count": 1, "distances_Å": {"W–Cl": 2.388}, "Hirshfeld_charge_e": -0.28, "Hirshfeld_spin": 0.05}, {"part": "Cl", "count": 1, "distances_Å": {"W–Cl": 2.366}, "Hirshfeld_charge_e": -0.3, "Hirshfeld_spin": 0.06}, {"part": "SMe2", "count": 1, "distances_Å": {"W–S": 2.886}, "Hirshfeld_charge_e": 0.01, "Hirshfeld_spin": 0.01}], "angles_degrees": {"Cl–W–Cl": [88, 159], "Cl–W–O": [99, 100, 102], "Cl–W–S": [79, 80], "O–W–S": [179]}, "zero_point_energy_eV": 2.36, "atoms_Å": "W 0.000 0.000 0.000; O 1.561 0.604 -0.063; Cl -0.051 -1.267 -2.010; Cl -0.741 0.948 2.050; Cl -1.146 1.751 -1.151; Cl 0.327 -2.034 1.164; C -3.317 -0.984 -1.597; S -2.709 -0.993 0.090; C -3.722 0.331 0.752; H -3.065 -0.029 -2.079; H -4.404 -1.153 -1.599; H -2.810 -1.796 -2.132; H -3.487 0.422 1.819; H -4.786 0.084 0.621; H -3.472 1.278 0.253"}}], "notes_on_the_results": {"doubts": ["ωB97M-V lies 0.33 eV outside the other functionals' range for e⁻ + WOCl4(SMe2) → WOCl3(SMe2)⁻ + Cl (and over 0.3 eV for the anion's vertical detachment energy and the adiabatic electron affinity), so the main value is unsure. In smaller compounds of transition metals where it did so, CCSD(T) usually lay towards the others.", "The quartet of WCl4(SMe2)⁻ lies too close to its doublet to be sure of its spin.", "The methods disagree on the form of WOCl3(SMe2)⁻: another is lower in PBE0-D3(BJ), r²SCAN-D4 and B2GP-PLYP-D3(BJ), by up to 0.57 eV."]}, "run_times": ["ωB97X-D3(BJ) relaxations of a neutral species, with its vibrations, and its single points in four functionals and with spin–orbit coupling, and its ions at that structure, its Hartree–Fock orbitals and its dipole in small fields, in PySCF (15 atoms): 1,407 s on 16 vCPUs (AMD EPYC).", "search over the ions' shapes, conformers and spins, with the learned potential OrbMol-v2, 5 runs (6 to 15 atoms): 32 to 100 s each on 4 vCPUs (AMD EPYC).", "ωB97X-D3(BJ) relaxations of a cation, with its vibrations, and its single points in four functionals and with spin–orbit coupling, in PySCF (15 atoms): 2,502 s on 16 vCPUs (AMD EPYC).", "ωB97X-D3(BJ) relaxations of an anion, with its vibrations, and its single points in four functionals and with spin–orbit coupling, in PySCF (15 atoms): 2,083 s on 16 vCPUs (AMD EPYC).", "search over shapes, conformers and spins, with the learned potential OrbMol-v2, 2 runs (14 atoms): 58 to 68 s each on 4 vCPUs (AMD EPYC).", "ωB97X-D3(BJ) relaxations of a neutral species, with its vibrations, and its single points in four functionals and with spin–orbit coupling, and its ions at that structure, its Hartree–Fock orbitals and its dipole in small fields, in PySCF, 3 runs (6 to 14 atoms): 1,212 to 3,336 s each on 8 vCPUs (AMD EPYC).", "ωB97X-D3(BJ) relaxations of a cation, with its vibrations, and its single points in four functionals and with spin–orbit coupling, in PySCF, 3 runs (6 to 14 atoms): 1,241 to 1,482 s each on 8 vCPUs (AMD EPYC).", "ωB97X-D3(BJ) relaxations of an anion, with its vibrations, and its single points in four functionals and with spin–orbit coupling, in PySCF, 5 runs (6 to 14 atoms): 1,300 to 3,403 s each on 8 vCPUs (AMD EPYC, Intel Xeon).", "ωB97X-D3(BJ) relaxations of a neutral species, with its vibrations, and its single points in four functionals and with spin–orbit coupling, and its ions at that structure, its Hartree–Fock orbitals and its dipole in small fields, in PySCF, 3 runs (1 to 9 atoms): 20 to 157 s each on 4 vCPUs (AMD EPYC).", "ωB97X-D3(BJ) relaxations of a cation, with its vibrations, and its single points in four functionals and with spin–orbit coupling, in PySCF, 3 runs (1 to 9 atoms): 7 to 149 s each on 4 vCPUs (AMD EPYC).", "ωB97X-D3(BJ) relaxations of an anion, with its vibrations, and its single points in four functionals and with spin–orbit coupling, in PySCF, 2 runs (1 atoms): 10 to 13 s each on 4 vCPUs (AMD EPYC).", "ωB97X-D3(BJ) relaxations of an anion, in PySCF (9 atoms): 109 s on 4 vCPUs (AMD EPYC)."]}